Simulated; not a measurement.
{"formula": "CsSnAs", "space_group": "C2/m", "property": "effective masses", "method": {"name": "r²SCAN+rVV10 without spin–orbit coupling or phonons, as the bare bands' conductivity masses, averaged over each edge's carriers at 300 K", "program": "The DFT code and BoltzTraP2 26.3.1"}, "notes": ["A carrier's mass is the harmonic mean over directions.", "The distance to the next band is the least at one k-point, among the states within 0.1 eV of the edge.", "Coordinates of k are in the reciprocal axes of the conventional cell."], "caution": "Some of these results are doubtful; see the notes after them.", "structure": {"cell": {"a": 12.729, "b": 4.106, "c": 9.792, "beta": 127.4}, "sites": [["Cs", "4i", 0.0739, 0, 0.381], ["Sn", "4i", 0.3691, 0, 0.9831], ["As", "4i", 0.2784, 0, 0.2209]], "relaxed_in": "r²SCAN+rVV10", "starting_structure": "a calculated one from the Alexandria database"}, "values": {"electron_mass_mₑ": 0.067, "electron_masses_by_direction_mₑ": {"at 4° from a": 0.023, "along b": 0.76, "at 4° from the normal to the ab plane": 1.4}, "electron_density_of_states_mass_mₑ": 0.24, "effective_density_of_conduction_states_at_300_K_per_cm3": 2.9e+18, "conduction_bottom_at": "zone-boundary point k = (1, 0, 0)", "distance_to_the_next_conduction_band_eV": 0.99, "hole_mass_mₑ": 0.064, "hole_masses_by_direction_mₑ": {"at 9° from a": 0.023, "at 9° from the normal to the ab plane": 0.5, "along b": 0.72}, "hole_density_of_states_mass_mₑ": 0.18, "effective_density_of_valence_states_at_300_K_per_cm3": 1.8e+18, "valence_top_at": "zone-boundary point k = (1, 0, 0)", "distance_to_the_next_valence_band_eV": 0.78}, "ground_state": {"method": "r²SCAN+rVV10", "program": "dft", "energy_above_hull_meV_per_atom": 32, "magnetic_order": "none"}, "notes_on_the_results": {"notes": ["The gap of these bands, 0.13 eV, is well under HSE06's with spin–orbit coupling, 0.30, so a light band's mass is probably too light.", "The interpolation failed our checks on a uniform k-mesh of 300 points, so these masses are from one of 2,160, with any finer points near the band edges.", "A check of the slopes at some points suggests that the interpolation makes the electrons about 11% too heavy.", "A check of the slopes at some points suggests that the interpolation makes the holes about 8% too heavy.", "The remaining notes are on the crystal's structure and ground state.", "Started from a learned potential's guess instead, DFT relaxes the crystal into another form, with space group C2/m and 35.72 Å³ per atom, which is 35 meV per atom lower.", "The crystal lies 32 meV per atom above another structure of this formula, one built by analogy with a form of CsBaAs, in space group Pnma.", "In r²SCAN+rVV10, a gap as narrow as this crystal's is often half the real one, or less."], "on_the_method": {"known_error": "These bands' gap is far from HSE06's, which our tests don't cover, and a light band's mass can then be off by a factor of two or more."}}, "run_times": {"this_property": ["r²SCAN+rVV10 single point with band energies, 15 runs (6 atoms, 120 k-points): from 7 s (bands at 86 k-points) to 34 s (bands at 2,127 k-points) on 16 vCPUs (AMD EPYC), summing to 2.9 min.", "BoltzTraP2, band interpolation and Boltzmann transport (6 atoms, 2 bands, 581 irreducible k-points): 8 s on 4 vCPUs (AMD EPYC).", "BoltzTraP2, band interpolation and Boltzmann transport, 2 runs (6 atoms, 2 bands): 21 s (1,447 irreducible k-points) and 3.6 min (3,901 irreducible k-points) on 32 vCPUs (AMD EPYC).", "Together these used 2.9 vCPU-hours."]}}